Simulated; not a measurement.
{"formula": "Fe3Ni3B2", "space_group": "P2_1", "property": "band gap", "method": {"name": "HSE06, without phonons or spin–orbit coupling", "program": "dft", "known_error": "In our tests HSE06 closed several narrow gaps, of up to 0.3 eV, and an optical one of 0.75 eV. A zero can also be false where the real crystal has a lower symmetry."}, "notes": ["The remaining notes are on the crystal's structure and ground state.", "r²SCAN puts the magnetic metals Cr, Fe and Co too low in energy beside many of their compounds, so one that has been made can seem unstable, most of all where that element is among its competing phases.", "r²SCAN can give a metal moments that are too large, or that the real one lacks, and can choose the wrong order."], "structure": {"cell": {"a": 4.454, "b": 5.247, "c": 6.586, "beta": 89.71}, "sites": [["Fe", "2a", 0.0979, 0.0015, 0.1897], ["Fe", "2a", 0.0991, 0, 0.812], ["Fe", "2a", 0.4003, 0.3575, 0.306], ["Ni", "2a", 0.1195, 0.7043, 0.4973], ["Ni", "2a", 0.3836, 0.654, 0.003], ["Ni", "2a", 0.4053, 0.3643, 0.6832], ["B", "2a", 0.205, 0.3059, 0.9946], ["B", "2a", 0.2995, 0.0582, 0.506]], "relaxed_in": "r²SCAN", "starting_structure": "a calculated one from the Materials Project"}, "values": {"band_gap_eV": 0.0}, "ground_state": {"method": "r²SCAN", "program": "dft", "energy_above_hull_meV_per_atom": 66, "band_gap_eV": 0.0, "magnetic_order": "ferromagnetic"}, "notes_on_the_results": {"notes": ["Neither spin has a gap at the Fermi level in HSE06."]}, "run_times": {"this_property": ["HSE06 single point with band energies (16 atoms, 96 k-points, bands at 11 k-points, spin-polarised): 10 min on 16 vCPUs (Intel Xeon).", "HSE06 single point (16 atoms, 96 k-points, spin-polarised): 90 s on 16 vCPUs (AMD EPYC).", "Together these used 3.2 vCPU-hours."]}}